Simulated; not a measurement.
{"formula": "Cs2CaPaSe4", "space_group": "P2/m", "property": "magnetic ground state among collinear orders", "method": {"name": "r²SCAN+rVV10", "program": "dft", "known_error": "On compounds of Ce, Yb and the actinides in our tests, it told rightly whether a magnet has a net moment or is an antiferromagnet in 29 of 41, and gave moments to 30 of 43 that have no magnetic order. Its competing phases and elements may have used any of our builds. Put on one zero, their energies agreed within 0.13 meV per atom in nine of ten, but about one magnetic run in fifty ended in another state."}, "notes": ["The moments are spins alone, and a site's is that within a sphere whose radius is about 0.4 of its atom's shortest bond.", "The values with spin–orbit coupling rest on a further run, with no atom moved and the spins started along c. All the others leave it out.", "Few compounds of Pa have been made, so a missing competing phase is likelier than usual.", "A partly filled 5f shell has several states in r²SCAN, and a calculation can end in one that is up to 0.1 eV per atom above the lowest, with another gap and another ranking of the magnetic orders.", "The moments on protactinium are the spins alone, without the orbital moment, which opposes the spin and is usually as large or larger. The real moments on protactinium, and their order, may be quite different, or they may vanish.", "The fillings of the 5f orbitals in these states weren't compared, so some of the difference between them may not be a coupling of the spins.", "r²SCAN puts the filled 5f levels of protactinium too high and the empty ones too low, so the real gap may be much wider than r²SCAN's.", "With spin–orbit coupling a gap in r²SCAN+rVV10 is usually too narrow, so it needn't be nearer the real one than the gap without."], "caution": "Some of these results are doubtful; see the notes after them.", "values": {"magnetic_order": "antiferromagnetic", "kind_of_order_is_decided_in_this_method": true, "net_moment_μB_per_formula_unit": 0.0, "site_moments_μB": {"Pa": [0.98, -0.98]}, "with_spin_orbit": {"sizes_of_spin_moments_μB": {"Pa": 0.89}}, "without_it_on_the_same_k_points": {"sizes_of_spin_moments_μB": {"Pa": 0.98}}, "list_of_orders": [{"order": "the ground state's order (spins opposed in all of the Pa–Pa pairs at 4.33 Å, none at 7.42 Å and all at 8.67 Å)", "energy_meV_per_magnetic_atom": -166}, {"order": "spins opposed in all of the Pa–Pa pairs at 4.33 Å, none at 7.42 Å and none at 8.67 Å", "energy_meV_per_magnetic_atom": -166}, {"order": "spins opposed in all of the Pa–Pa pairs at 4.33 Å, all at 7.42 Å and none at 8.67 Å", "energy_meV_per_magnetic_atom": -166}, {"order": "spins opposed in all of the Pa–Pa pairs at 4.33 Å, all at 7.42 Å and all at 8.67 Å", "energy_meV_per_magnetic_atom": -166}, {"order": "parallel spins", "energy_meV_per_magnetic_atom": 0}]}, "structure": {"cell": {"a": 7.418, "b": 4.339, "c": 8.666, "beta": 106.77}, "sites": [["Cs", "1a", 0, 0, 0], ["Cs", "1e", 0.5, 0.5, 0], ["Ca", "1f", 0, 0.5, 0.5], ["Pa", "1g", 0.5, 0, 0.5], ["Se", "2m", 0.2424, 0, 0.6873], ["Se", "2n", 0.2796, 0.5, 0.3115]], "relaxed_in": "r²SCAN+rVV10", "starting_structure": "a calculated one from the Alexandria database"}, "ground_state": {"method": "r²SCAN+rVV10", "program": "dft", "energy_above_hull_meV_per_atom": 0}, "notes_on_the_results": {"notes": ["By their coarse meshes of k-points, the list's energies can be several meV off.", "Spins are opposed in all of the Pa–Pa pairs at 4.34 Å. The spins form alternating (011) layers, 3.8 Å apart.", "This is the lowest state found from nine collinear starts. The list's distances and energies, per Pa, are from rougher runs with fewer k-points, on the structure relaxed from parallel spins. With the two compared states relaxed and with the full k-points, this state lies 123 meV per Pa below parallel spins. The list leaves out further states, from −165 up."]}}